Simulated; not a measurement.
{"formula": "NaSiON", "space_group": "Pca2_1", "property": "electric field gradients and quadrupole couplings", "method": {"name": "r²SCAN", "program": "dft", "known_error": "In our tests on 74 crystals, 83 quadrupole couplings of various elements lay typically 10% from the measured ones, and within 25% four times in five, though small ones can be far off."}, "notes": ["The gradients are for atoms at rest. Vzz is the tensor's principal value of largest size. A coupling is the size of eQVzz/h, for the isotope's tabulated quadrupole moment Q (Stone, IAEA, INDC(NDS)-0833, 2021).", "The remaining notes are on the crystal's structure and ground state.", "The gap in r²SCAN is typically 20 to 30% too narrow, by our tests."], "caution": "Some of these results are doubtful; see the notes after them.", "structure": {"cell": {"a": 5.331, "b": 7.177, "c": 4.813}, "sites": [["Na", "4a", 0.0593, 0.1318, 0], ["Si", "4a", 0.0866, 0.6045, 0.0377], ["O", "4a", 0.0026, 0.8171, 0.9895], ["N", "4a", 0.1203, 0.5565, 0.3915]], "relaxed_in": "r²SCAN", "starting_structure": "a guess, made by putting other elements into another crystal's structure, and relaxing or resizing it with learned potentials"}, "values": {"sites": {"Na": {"Vzz_1e21_V_per_m2": -0.74, "asymmetry": 0.9, "Vzz_axis": "towards a neighbouring O", "isotope": "23Na", "quadrupole_coupling_size_MHz": 1.87, "highest_NQR_line_MHz": 1.05}, "Si": {"Vzz_1e21_V_per_m2": -2.46, "asymmetry": 0.31}, "O": {"Vzz_1e21_V_per_m2": 4.03, "asymmetry": 0.19, "isotope": "17O", "quadrupole_coupling_size_MHz": 2.5, "highest_NQR_line_MHz": 0.744}, "N": {"Vzz_1e21_V_per_m2": -3.9, "asymmetry": 0.05, "isotope": "14N", "quadrupole_coupling_size_MHz": 1.93, "highest_NQR_line_MHz": 1.47}}}, "ground_state": {"method": "r²SCAN", "program": "dft", "energy_above_hull_meV_per_atom": 0, "magnetic_order": "none"}, "notes_on_the_results": {"notes": ["Where the asymmetry is near 1, Vzz's sign and axis say little."]}, "run_times": {"this_property": ["r²SCAN single point with electric field gradients (16 atoms, 216 k-points): 30 s on 4 vCPUs (Intel Xeon)."]}}